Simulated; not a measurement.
{"formula": "Y2Co5Ni5", "space_group": "Pmmm", "property": "electric field gradients and quadrupole couplings", "method": {"name": "r²SCAN", "program": "our DFT code", "known_error": "In our tests on 74 crystals, none a known magnet or with a U, 83 quadrupole couplings lay typically 10% from the measured ones, but small ones can be far off, and in four salts with nearly degenerate d orbitals Fe's Mössbauer splittings were mostly 1.6 to 3 times too large."}, "notes": ["The gradients are for atoms at rest. Vzz is the tensor's principal value of largest size. A coupling is the size of eQVzz/h, for the isotope's tabulated quadrupole moment Q (Stone, IAEA, INDC(NDS)-0833, 2021). A site's number counts its element's sites in the structure's order.", "The gradients are those of the magnetic state, whose order, uneven filling of the orbitals or slight distortion can give a site a gradient or an asymmetry that the structure's symmetry forbids. Where it makes a site's atoms differ, the largest is given. An NQR line leaves out the hyperfine field of that order, which would split it.", "The remaining notes are on the crystal's structure and ground state.", "r²SCAN puts the magnetic metals Cr, Fe and Co too low in energy beside many of their compounds, so one that has been made can seem unstable, most of all where that element is among its competing phases.", "r²SCAN can give a metal moments that are too large, or that the real one lacks, and can choose the wrong order."], "caution": "Some of these results are doubtful; see the notes after them.", "values": {"sites": {"Y1": {"Vzz_1e21_V_per_m2": 7.58, "asymmetry": 0.27}, "Y2": {"Vzz_1e21_V_per_m2": 8.19, "asymmetry": 0.07}, "Co1": {"Vzz_1e21_V_per_m2": -7.65, "asymmetry": 0.26, "Vzz_axis": "along c", "isotope": "59Co", "quadrupole_coupling_size_MHz": 77.7, "highest_NQR_line_MHz": 16.5}, "Co2": {"Vzz_1e21_V_per_m2": -6.11, "asymmetry": 0.64, "Vzz_axis": "at 28° to its shortest bond (to Co)", "isotope": "59Co", "quadrupole_coupling_size_MHz": 62.0, "highest_NQR_line_MHz": 12.7}, "Ni1": {"Vzz_1e21_V_per_m2": -1.67, "asymmetry": 0.51, "isotope": "61Ni", "quadrupole_coupling_size_MHz": 6.53, "highest_NQR_line_MHz": 3.4}, "Ni2": {"Vzz_1e21_V_per_m2": -0.57, "asymmetry": 0.22, "isotope": "61Ni", "quadrupole_coupling_size_MHz": 2.25, "highest_NQR_line_MHz": 1.13}, "Ni3": {"Vzz_1e21_V_per_m2": -1.49, "asymmetry": 0.98, "isotope": "61Ni", "quadrupole_coupling_size_MHz": 5.84, "highest_NQR_line_MHz": 3.35}}}, "structure": {"cell": {"a": 3.978, "b": 4.764, "c": 8.621}, "sites": [["Y", "1a", 0, 0, 0], ["Y", "1g", 0, 0.5, 0.5], ["Co", "1d", 0.5, 0, 0.5], ["Co", "4v", 0.5, 0.2468, 0.2503], ["Ni", "1f", 0.5, 0.5, 0], ["Ni", "2q", 0, 0, 0.3278], ["Ni", "2r", 0, 0.5, 0.1738]], "relaxed_in": "r²SCAN", "starting_structure": "a calculated one from the Alexandria database"}, "ground_state": {"method": "r²SCAN", "program": "our DFT code", "energy_above_hull_meV_per_atom": 40, "magnetic_order": "ferromagnetic"}, "notes_on_the_results": {"notes": ["By Löwdin's projections, Co1's d orbitals hold 7.75 electrons, and dxy + dx²−y² − (dxz + dyz)/2 − dz² is −0.05, with z along the axis of Vzz; Co2's d orbitals hold 7.73 electrons, and dxy + dx²−y² − (dxz + dyz)/2 − dz² is −0.05, with z along the axis of Vzz. These counts move charge from anions to cations, so they compare only between sites with like neighbours, and to about 0.03 electron. A positive imbalance makes Vzz more positive, but uneven p orbitals, which aren't counted, often outweigh it.", "The gradient at Ni1, Ni2 and Ni3 is less sure than the known error says. In our repeats of gradients over 0.3 × 10²¹ V/m² that passed our other checks, our DFT code's and VASP's sizes differed by over a quarter at 17 of 48 sites of Ni and 12 of 44 of Ir, against 4% of all others.", "At Y1, Y2, Ni1, Ni2 and Ni3, a coarser mesh of k-points may change the gradient by up to a quarter, or by 0.04 × 10²¹ V/m² where it is small.", "Where the asymmetry is near 1, Vzz's sign and axis say little."]}, "run_times": {"this_property": ["Our DFT code, r²SCAN single point with electric field gradients, 2 runs (12 atoms, spin-polarised): 68 s (576 k-points) and 97 s (1,144 k-points) on 16 vCPUs (AMD EPYC).", "Our DFT code, r²SCAN single point (12 atoms, 576 k-points, spin-polarised): 1.9 min on 16 vCPUs (Intel Xeon).", "Together these used 74 vCPU-minutes."]}}